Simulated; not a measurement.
{"formula": "Bi3In4S10", "space_group": "P-1", "property": "point defect", "of": {"defect": "Cl on S's site", "site": ["S", "2i", 0.3763, 0.4563, 0.67]}, "method": {"name": "r²SCAN supercell at one k-point, searched from several starting structures in PBEsol, corrected for its size, and set against HSE06's band edges", "program": "VASP 6.6.1, with our DFT code for the band edges and the permittivity, and pydefect 0.10.1 for the correction"}, "notes": ["Only the nearest neighbours are listed, so longer bonds may be left out.", "The remaining notes are on the crystal's structure and ground state.", "Without spin–orbit coupling, the gap in r²SCAN of a compound of Pb, Bi or Po can be far wider than the real one, as it is in PbTe and Bi₂Te₃.", "With spin–orbit coupling a gap in r²SCAN is usually too narrow, so it needn't be nearer the real one than the gap without."], "caution": "Some of these results are doubtful; see the notes after them.", "values": {"host_band_gap_eV": 1.58, "stable_charges": [1, 0], "further_charges_may_be_stable": true, "transition_levels": [{"charges": "+1/0", "above_valence_band_eV": 1.58, "below_conduction_band_eV": 0.0, "kind": "shallow donor"}], "formation_energy_with_fermi_level_at_valence_band_top_eV": {"+1": -0.7, "0": 0.88}, "formation_energy_with_fermi_level_in_mid_gap_eV": 0.09, "growth_for_these_energies": {"favours_the_defect": "most", "chemical_potentials_from_elements_at_0_K_eV": {"Cl": -1.67, "S": -0.73}, "in_equilibrium_with": ["the phases into which the crystal would decompose, in its place", "elemental Bi", "solid In₂S₃ from the Materials Project", "solid BiInS₃ (structure by analogy)", "solid Bi₂InS₄Cl from the Materials Project"]}}, "structure": {"cell": {"a": 7.705, "b": 11.677, "c": 17.923, "alpha": 82.18, "beta": 89.96, "gamma": 89.96}, "sites": [["Bi", "2i", 0.0764, 0.247, 0.1163], ["Bi", "2i", 0.1242, 0.4443, 0.8117], ["Bi", "2i", 0.1271, 0.3099, 0.3659], ["Bi", "2i", 0.3276, 0.751, 0.8837], ["Bi", "2i", 0.3748, 0.5397, 0.1894], ["Bi", "2i", 0.3763, 0.6893, 0.6342], ["In", "2i", 0.1254, 0.0892, 0.7618], ["In", "2i", 0.125, 0.4026, 0.5798], ["In", "2i", 0.1248, 0.957, 0.4153], ["In", "2i", 0.1286, 0.8754, 0.0598], ["In", "2i", 0.3745, 0.0435, 0.5842], ["In", "2i", 0.375, 0.5993, 0.4199], ["In", "2i", 0.3759, 0.9161, 0.2372], ["In", "2i", 0.3786, 0.1277, 0.9457], ["S", "2i", 0.1198, 0.2622, 0.9715], ["S", "2i", 0.1198, 0.4789, 0.1022], ["S", "2i", 0.1225, 0.0453, 0.2725], ["S", "2i", 0.1244, 0.6678, 0.7405], ["S", "2i", 0.1252, 0.1859, 0.6188], ["S", "2i", 0.125, 0.6173, 0.5235], ["S", "2i", 0.1253, 0.8974, 0.5603], ["S", "2i", 0.1249, 0.9797, 0.9133], ["S", "2i", 0.1261, 0.7807, 0.1971], ["S", "2i", 0.1268, 0.543, 0.3305], ["S", "2i", 0.3686, 0.5193, 0.8976], ["S", "2i", 0.3702, 0.7327, 0.0278], ["S", "2i", 0.3723, 0.9556, 0.7275], ["S", "2i", 0.3753, 0.1028, 0.4391], ["S", "2i", 0.3747, 0.2196, 0.8069], ["S", "2i", 0.3753, 0.3836, 0.4767], ["S", "2i", 0.3765, 0.0178, 0.0863], ["S", "2i", 0.3756, 0.3215, 0.257], ["S", "2i", 0.3763, 0.4563, 0.67], ["S", "2i", 0.3756, 0.8163, 0.3804]], "relaxed_in": "r²SCAN", "starting_structure": "a calculated one from the Materials Project"}, "ground_state": {"method": "r²SCAN", "program": "our DFT code", "energy_above_hull_meV_per_atom": 9, "magnetic_order": "none"}, "notes_on_the_results": {"notes": ["Charges from +1 to −1 were calculated, in a supercell of 136 atoms whose images lie 14.0 Å apart. There, at one mean-value k-point, away from Γ, VASP relaxed twelve defect structures with PBEsol, and then, with r²SCAN, the best at each charge that the defect held. A relaxation stops, often at its first step in the second functional, once it is predicted to gain under 4 meV more in the first or 8 meV in the second, and that gain is counted. One that runs out of steps may have up to 50 meV left. The size correction (after Kumagai and Oba) uses a static permittivity of 32 to 62 by axis. Of three sites it is on the one that is lowest at a charge of +1, by 0.05 and 0.12 eV in PBEsol. Its other charges were started only there, and on another site its levels may differ. Of the 40 sites that S has, only three were calculated.", "Aligned by the mean electrostatic potential, HSE06's valence-band top lies 0.24 eV below r²SCAN's, and its conduction-band bottom 0.06 eV above r²SCAN's, whose gap is 1.27 eV with the supercell's settings. These values leave out spin–orbit coupling, which narrows the ground state's gap by 0.28 eV. Unless it is said below, a deep level stays put while those edges move, so its depth changes by that edge's shift.", "The level (+1/0) is shallow: no deeper state of its electron was found by a search that began in PBEsol, and a hydrogen-like model with a calculated band mass of 0.36 free-electron masses binds it by under 0.01 eV.", "At a charge of +1, it has 2 In at 2.70 Å and 1 Bi at 3.30 Å, where S had 2 In at 2.65 Å and 3 Bi at 2.71 to 3.19 Å (of which 2 Bi are now 3.39 to 3.53 Å away), and one Bi atom has moved 0.8 Å away from the defect's site.", "These energies put the crystal 9 meV per atom above its competing phases of other formulas, which is within the functional's error, so it is taken as level with them, which narrows the chemical potentials' range or fixes them.", "At a charge of −1 the extra electrons spread widely from each of the search's usual starting structures that settled in PBEsol, whose conduction band lies too low. So four distorted starting structures were relaxed again at a k-point where that band lies 0.23 eV higher. None gave a settled structure with those electrons localised in the gap. A DX centre isn't ruled out.", "Cl₂ is taken as no richer than at 1000 K and 1 bar, and all else is at 0 K. With the Fermi level less than 0.70 eV above the valence-band top its energy is below zero, so it would form until it had pushed the Fermi level back.", "The remaining notes are on the crystal's structure and ground state.", "The crystal's relaxation began in space group P1 with 68 atoms in the primitive cell, and ended within 0.03 Å of the higher symmetry of space group P-1.", "The ground state's band edges weren't searched for again with spin–orbit coupling, so its gap with that may be too wide."], "on_the_method": {"known_error": "Twenty donors' levels were 0.15 eV from measured ones on average, but the seven deeper than 0.1 eV were 0.4 off and the worst 1.4; formation energies were 0.5 eV off for Schottky and Frenkel pairs, nearly all in halides, and a like calculation of neutral oxygen vacancies was 0.8 eV off."}}, "run_times": {"this_property": ["Our DFT code, r²SCAN single point, 2 runs (68 atoms): 26 s (8 k-points) and 80 s (30 k-points) on 16 vCPUs (Intel Xeon).", "Our DFT code, HSE06 single point with band energies (68 atoms, 4 k-points, bands at 3 k-points): 3.8 h on 32 vCPUs (Intel Xeon).", "Our DFT code, r²SCAN single point with band energies (68 atoms, 18 k-points, bands at 4 k-points): 94 s on 16 vCPUs (Intel Xeon).", "Our DFT code, r²SCAN DFPT Γ-point phonons, permittivity and Born charges with their ground state (68 atoms, 12 k-points, further k-points of its own for the field's response): 79 min on 16 vCPUs (Intel Xeon).", "pydefect, finite-size charge corrections, 17 runs: 2 to 4 s each on 4 vCPUs, summing to 37 s.", "Its runs, timed or not, include those on the perfect crystal, and any on an element, but not those behind its hull of competing phases."]}}